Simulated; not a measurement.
{"formula": "GaAs", "crystal": "GaAs", "space_group": "F-43m", "property": "how much a point defect lowers the lattice thermal conductivity", "of": {"defect": "Ir on Ga's site", "site": "4a (0, 0, 0)", "charge": 0, "unpaired_electrons": 0, "guest's_distance_from_that_site_in_r²SCAN_Å": 0.2, "masses_amu": {"Ir": 192.2, "Ga": 69.7}, "1e20_per_cm3_as_percent_of_the_atoms": 0.23}, "series": ["Defects on Ga's site in GaAs, at a charge of 0, as scatterers of heat", "Ir on Ga's site in GaAs, at each charge, as a scatterer of heat", "Ir on Ga's site in different crystals, at a charge of 0, as a scatterer of heat"], "method": {"programs": "VASP 6.6.1 for the forces, phono3py 4.13 for three-phonon scattering and the Boltzmann equation, FourPhonon 1.3 for four-phonon scattering, and our own scripts for the sum over the three lowest branches, isotope scattering (by Tamura's formula), relaxations, force constants and T-matrix", "steps": ["The defect's spin and starting structure were taken from a separate search of ours in VASP, among several structures. By that search's energies in r²SCAN, set against HSE06's band edges, this is its stable charge for Fermi levels from 0.55 to 0.88 eV above the valence-band top, in a gap of 1.36 eV.", "It was relaxed in r²SCAN in supercells of 64 and 216 sites, and from r²SCAN's structure in HSE06 and in PBEsol in 64, each at that method's own lattice constants. Since one k-point can distort a defect in the small supercell, r²SCAN relaxed it there with 4 symmetric ones, and the force that one alone then leaves was taken out of the other two methods' relaxations. Its distances and stretching constants are given for the large supercell in r²SCAN, and for the small one in the other two.", "In each of those, force constants were calculated for the guest and its first neighbours, and for any far-moved or spin-bearing atoms and their neighbours, by moves of ±0.02 Å, with symmetry used for equivalent atoms. In r²SCAN's small supercell that was done for the nearest 17 atoms, out to about the second neighbours, and every method takes the outer ones' part from there. HSE06 and PBEsol take the change from the small supercell to the large one from r²SCAN. Further out, to about 11 Å, the change in the force constants comes from the defect's strain and the pure crystal's third-order constants.", "Each phonon's rate of scattering is the T-matrix's, which holds to all orders for one defect in an endless crystal (after Mingo and others, 2010). It's averaged over the defect's orientations, multiplied by the concentration, and added to the phonon's other rates. A rate that is given for a frequency is a weighted mean over the phonons within about 12% of it, each scaled to it as the fourth power (or within about 20% and as the square, for the pure crystal's). So near a sharp resonance it can be far from the rate at that very frequency. Mass and bonds interfere, so their separate parts don't add up to the whole. A resonance here is a frequency at which one scattering channel's phase shift rises through an odd multiple of π/2, where that channel scatters as strongly as it can. It may be sharp or very broad, and is counted only if the shift goes on by at least 0.1π before it falls back. The shifts are found with the crystal's spectrum smoothed over about 0.2% of its highest frequency, so a resonance that needs a sharper feature of that spectrum, such as a flat band's edge, isn't counted. In 200 tests on coarser grids of frequencies and wavevectors, 96% gave the same result within 3%. In the others the lowest resonance moved by up to 60%, or was found on only one grid.", "The pure crystal was relaxed in each method, at 0 K and with no thermal expansion. HSE06's was relaxed in r²SCAN with the hybrid's change in the forces and stress added, as found in a supercell of 64 atoms.", "Its harmonic force constants come from moving each atom by ±0.02 Å, in r²SCAN in a supercell of 216 atoms. HSE06's and PBEsol's are those, plus the method's own difference from r²SCAN in 64 atoms. Each supercell has one k-point, away from Γ, and a cutoff of 420 eV. The host's Ga has its d shell in the PAW core. The dipoles' long-range part has VASP's Born charges in PBEsol, and the electronic permittivity in r²SCAN from our DFT code. It's multiplied by 1.01 in HSE06 and 0.88 in PBEsol, as fitted to their distant force constants.", "Its third- and fourth-order constants were fitted to the forces in small, randomly shaken supercells, in r²SCAN and in PBEsol. HSE06 has no fit of its own. It takes r²SCAN's, with the third order multiplied by 1.03, the ratio of the two methods' cubic forces in one shaken supercell.", "The conductivity is the lattice's alone, with three-phonon, four-phonon and natural isotope scattering, and is a mean over directions unless one is named. Relaxation times were summed over a mesh of 29,791 wavevectors, except in the three lowest branches, which our own script summed over 6,000 distinct ones that crowd towards Γ. There the three- and four-phonon rates are interpolated, with the three-phonon ones near Γ calculated on meshes two and four times as fine. For longer waves than were calculated, both are taken to fall as the square of the frequency. What the full solution of the Boltzmann equation adds to the relaxation times' result was taken from a mesh of 9,261 wavevectors, and the tunnelling between branches was added."], "known_error": "This method missed our pass mark against measurements at 300 K. For 11 impurities that give few free carriers, r²SCAN's added thermal resistivity is typically off by a factor of 1.6, either way, where the mark was 1.5. The worst three are off by 2.5 to 3, and the conductivity itself typically by 22%. Of 21 pairs of their samples that differ clearly, 15 are in the right order. A twelfth impurity gave no result. The change in the force constants is cut off beyond the nearest atoms, in every method alike. Against r²SCAN's own forces for a frozen sound wave, on ten dopants, that put the bonds' part of the scattering off by about 10% in the middle of the acoustic band, and by a typical factor of 1.5 (2.7 at worst) at the lowest frequencies tested, either way. Against published calculations of 12 defects, r²SCAN's added resistivity is within 40% for nine. For three shallow dopants it's about two to four times smaller than theirs, which we haven't explained."}, "results": {"r²SCAN": {"mean_conductivity_at_300_K_W_per_m_K": {"pure": 43.2, "1e17 per cm³": 42.8, "1e18 per cm³": 40.2, "1e19 per cm³": 31.3, "1e20 per cm³": 15.8, "1e21 per cm³": 4.76}, "defects_per_cm3_that_lower_it_by": {"a tenth": 1.7e+18, "half": 4.4e+19}, "with_1e20_defects_per_cm3": {"fall_at_300_K_percent": 63, "added_thermal_resistivity_at_300_K_m_K_per_kW": 40, "conductivity_at_300_K_with_part_of_the_scattering_W_per_m_K": {"the change of mass alone": 26.8, "the change of the bonds alone": 17.5}, "other_conductivities_W_per_m_K": {"at 200 K": {"pure": 70.5, "with_defects": 20.2}, "at 400 K": {"pure": 30.7, "with_defects": 13.0}, "at 600 K": {"pure": 19.0, "with_defects": 9.66}, "with boundaries that limit free paths to 20 nm, at 300 K": {"pure": 7.19, "with_defects": 5.11}, "with boundaries that limit free paths to 100 nm, at 300 K": {"pure": 16.6, "with_defects": 8.69}, "with boundaries that limit free paths to 1000 nm, at 300 K": {"pure": 31.2, "with_defects": 11.5}}, "below_which_half_of_the_heat_is_carried_by_relaxation_times_at_300_K": {"frequency_THz": {"pure": 1.8}, "free_path_nm": {"pure": 190}}, "mean_scattering_rates_of_phonons_at_300_K_per_ns": {"0.5 THz": {"by_the_defects": 1.6, "by_their_mass_alone": 0.037, "by_their_bonds_alone": 1.4, "in_the_pure_crystal": 2.2}, "1 THz": {"by_the_defects": 190, "by_their_mass_alone": 1.0, "by_their_bonds_alone": 270, "in_the_pure_crystal": 4.8}, "1.5 THz": {"by_the_defects": 95, "by_their_mass_alone": 21, "by_their_bonds_alone": 99, "in_the_pure_crystal": 9.0}, "2 THz": {"by_the_defects": 68, "by_their_mass_alone": 62, "by_their_bonds_alone": 50, "in_the_pure_crystal": 30}, "3 THz": {"by_the_defects": 51, "by_their_mass_alone": 24, "by_their_bonds_alone": 63, "in_the_pure_crystal": 49}, "4 THz": {"by_the_defects": 35, "by_their_mass_alone": 8.7, "by_their_bonds_alone": 9.0, "in_the_pure_crystal": 85}}}, "lowest_resonance": {"frequency_THz": 0.91}, "the_guest's_neighbours": [{"to": "3 As", "distance_Å": 2.38, "stretching_constant_eV_per_Å2": 9.5}, {"to": "1 As", "distance_Å": 2.39, "stretching_constant_eV_per_Å2": 8.9}], "Ga's_neighbours_in_the_pure_crystal": [{"to": "4 As", "distance_Å": 2.46, "stretching_constant_eV_per_Å2": 5.9}], "principal_stiffnesses_against_moving_that_atom_alone_eV_per_Å2": {"Ir": [14.5, 16.0, 17.1], "Ga in the pure crystal": [9.6, 9.6, 9.6]}}, "HSE06": {"no_result": "Relaxed in HSE06 with one k-point, an atom moved 0.33 Å from its place in r²SCAN. But with the effect of 4 symmetric k-points added, as found in r²SCAN, the structure that it reached lies 0.426 eV above its unrelaxed start. This defect's state depends on the k-points, though, and the symmetric ones can then hide a real distortion. So we can't tell whether that move is real, and no values are given."}, "PBEsol": {"no_result": "By the symmetry of its structure in PBEsol, some of the guest's principal stiffnesses should be equal, but they came out 16% apart. So the force constants that PBEsol takes from r²SCAN don't fit that structure, and no values are given."}}, "agreement": "Fewer than two methods gave a result, so there's nothing to compare.", "structure": {"host": {"cell_in_Å": {"r²SCAN": {"a": 5.672}, "HSE06": {"a": 5.667}, "PBEsol": {"a": 5.683}}, "sites_in_r²SCAN": [["Ga", "4a", 0.0, 0.0, 0.0], ["As", "4c", 0.25, 0.25, 0.25]], "starting_structure": "a measured one from the Crystallography Open Database"}, "the_guest's_place_in_r²SCAN_as_fractions_of_the_cell": [0.967, 0.992, 0.008], "nearby_atoms_in_r²SCAN_in_Å_from_the_guest_with_x_along_a_and_y_in_the_plane_of_a_and_b": [["Ir", 0.0, 0.0, 0.0], ["As", 1.5, 1.38, 1.23], ["As", -1.04, 1.51, -1.51], ["As", 1.5, -1.23, -1.38], ["As", -1.17, -1.47, 1.47], ["Ga", -2.63, -2.8, -0.02], ["Ga", -2.63, 0.02, 2.8], ["Ga", -2.58, 0.07, -2.85], ["Ga", -2.58, 2.86, -0.07], ["Ga", 0.16, -2.75, -2.85], ["Ga", 0.16, 2.85, 2.75], ["Ga", 2.96, 0.03, 2.74], ["Ga", 2.96, -2.74, -0.03], ["Ga", 0.18, -2.89, 2.89], ["Ga", 2.98, 2.87, -0.07], ["Ga", 2.98, 0.07, -2.87], ["Ga", 0.21, 2.97, -2.97]]}, "notes": {"on all the methods": ["These values are for this defect alone, spread at random, with no clusters or precipitates. The higher concentrations may be far more than the crystal can dissolve.", "Spin–orbit coupling is left out.", "In r²SCAN, the added resistivity at 1e20 per cm³ changes by 1% without the finest mesh of wavevectors, by relaxation times, and by 1.8% if the second neighbours' own force constants come from the strain alone.", "The pure crystal's own force constants and scattering rates were calculated once beforehand, in 113 core-hours, which the runs below leave out."], "on r²SCAN": ["Its own relaxation had first stopped on a saddle point, as its force constants showed. Pushed off that and relaxed again, it ended 0.004 eV lower, and that is the structure used."]}, "run_times": ["r²SCAN relaxation in VASP, 7 runs (64 to 216 atoms): 103 to 1,738 s each on 32 vCPUs (AMD EPYC, Intel Xeon).", "r²SCAN relaxation in VASP, 2 runs (64 atoms): 81 to 95 s each on 16 vCPUs (AMD EPYC, Intel Xeon).", "r²SCAN force constants in VASP, 3 runs (64 atoms): 614 to 2,776 s each on 16 vCPUs (Intel Xeon).", "the change in the force constants, and the supercell's stability, 8 runs: 1 to 3 s each on 4 vCPUs (AMD EPYC, Intel Xeon).", "r²SCAN force constants in VASP, 9 runs (216 atoms): 1,083 to 2,213 s each on 32 vCPUs (AMD EPYC, Intel Xeon).", "the T-matrix, and the Boltzmann equation in phono3py, 3 runs: 245 to 415 s each on 16 vCPUs (AMD EPYC, Intel Xeon).", "the scattering's phase shifts, for any resonances, 3 runs: 93 to 116 s each on 16 vCPUs (AMD EPYC, Intel Xeon).", "HSE06 relaxation in VASP, 6 runs (64 atoms): 222 to 1,655 s each on 16 vCPUs (AMD EPYC, Intel Xeon).", "HSE06 force constants in VASP (64 atoms): 2,628 s on 16 vCPUs (Intel Xeon).", "PBEsol relaxation in VASP, 2 runs (64 atoms): 102 to 170 s each on 16 vCPUs (AMD EPYC).", "PBEsol force constants in VASP, 2 runs (64 atoms): 195 to 423 s each on 16 vCPUs (AMD EPYC, Intel Xeon)."]}